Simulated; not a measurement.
{"formula": "Pd3Au4Bi", "space_group": "I4/mmm", "property": "orbital make-up of the electronic states", "method": {"name": "r²SCAN, with Löwdin's projections of the states", "program": "our DFT code", "known_error": "In our tests on 61 crystals, our DFT code and VASP agreed within 0.05 eV on a centre and 1 point on a share nine times in ten, but another choice of orbitals often changes a share by 10 to 60% of itself, and typically moves a centre by 0.1 eV, or by 0.3 for an early metal's d and 0.7 for a metal's p."}, "notes": ["Our DFT code projects the states on free atoms' orbitals, made orthogonal by Löwdin's method, and our own script averages over energy, so counts and shares are approximate.", "A shell's centre is the mean energy of the middle 80% of its filled states, over all its element's atoms, and its marks are the means around their 10% and 90% points. Its count includes its share of the bonds, so a formally empty shell has one too.", "Energies are from the Fermi level, and states are counted down to −12 eV, or −17 for Bi 6s and Bi 6p. A shell may have gaps between its marks, so its centre is a mean and needn't be a level. Weight in a distant band can pull a mark far out, and the centre too.", "Densities of states are of both spins, and are converged to about 5%, except beside narrow peaks and in dips. Those at the Fermi level are averaged over about 0.1 eV, so beside a steep edge they take in its tail.", "The rest of the states lies in shells that aren't named, such as most elements' outer s, or in no orbital, as between the atoms. Most metals' empty p shells aren't projected on, so their neighbours' counts and shares take in part of that weight.", "These states are calculated without spin–orbit coupling, which would split Au 5d and Bi 6p."], "structure": {"cell": {"a": 4.108, "c": 16.802}, "sites": [["Pd", "2a", 0, 0, 0], ["Pd", "4e", 0, 0, 0.2497], ["Au", "8g", 0, 0.5, 0.1353], ["Bi", "2b", 0, 0, 0.5]], "relaxed_in": "r²SCAN", "starting_structure": "a calculated one from the Alexandria database"}, "values": {"filled_shells": {"Pd 4d": {"electrons_per_atom": 9.4, "centre_eV": -2.25, "lower_mark_eV": -4.8, "upper_mark_eV": -0.8}, "Au 5d": {"electrons_per_atom": 9.7, "centre_eV": -4.19, "lower_mark_eV": -5.7, "upper_mark_eV": -1.9}, "Bi 6s": {"electrons_per_atom": 1.9, "centre_eV": -10.95, "lower_mark_eV": -12.4, "upper_mark_eV": -2.6}, "Bi 6p": {"electrons_per_atom": 3.1, "centre_eV": -4.13, "lower_mark_eV": -6.7, "upper_mark_eV": -0.6}}, "states_at_the_fermi_level_per_eV_per_atom": 0.36, "mean_states_per_eV_per_atom_in_ranges_from_the_fermi_level": {"−1.5 to 0 eV": 1.1, "−0.3 to 0 eV": 0.43, "0 to 0.3 eV": 0.34, "0 to 1.5 eV": 0.32}, "shares_at_the_fermi_level_percent": {"Pd 4d": 38, "Bi 6p": 16, "Au 5d": 14, "Bi 6s": 2, "the rest": 29}, "states_at_the_fermi_level_per_eV_per_atom_of_its_element": {"Pd 4d": 0.37, "Au 5d": 0.1, "Bi 6s": 0.044, "Bi 6p": 0.47}}, "ground_state": {"method": "r²SCAN", "program": "our DFT code", "energy_above_hull_meV_per_atom": 77, "magnetic_order": "none"}, "notes_on_the_results": {"notes": ["Within 1.5 eV of the Fermi level the density of states, per eV and atom and averaged over about 0.1 eV, is highest (1.94) at −0.90 eV. Within 1.5 eV of the Fermi level it is lowest (0.23) at +1.45 eV."]}, "run_times": {"this_property": ["Our DFT code, r²SCAN single point with density of states (8 atoms, 9×9×9 k-mesh, 17×17×17 k-mesh for the density of states): 27 s on 16 vCPUs (AMD EPYC)."]}}